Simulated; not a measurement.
{"formula": "FePd5Au2", "space_group": "I4/mmm", "property": "electric field gradients and quadrupole couplings", "method": {"name": "r²SCAN", "program": "our DFT code", "known_error": "These runs use our DFT code's usual PAW data, as the ground state did."}, "notes": ["The gradients are for atoms at rest. Vzz is the tensor's principal value of largest size. A coupling is the size of eQVzz/h, for the isotope's tabulated quadrupole moment Q (Stone, IAEA, INDC(NDS)-0833, 2021). A site's number counts its element's sites in the structure's order.", "Spin–orbit coupling is left out, which can move the gradients at and beside Au. In our tests it moved some heavy elements' by next to nothing, and Bi's in Bi₂Se₃ by over half.", "The gradients are those of the magnetic state, whose order, uneven filling of the orbitals or slight distortion can give a site a gradient or an asymmetry that the structure's symmetry forbids. Where it makes a site's atoms differ, the largest is given. An NQR line leaves out the hyperfine field of that order, which would split it.", "The remaining notes are on the crystal's structure and ground state.", "r²SCAN puts the magnetic metals Cr, Fe and Co too low in energy beside many of their compounds, so one that has been made can seem unstable, most of all where that element is among its competing phases.", "r²SCAN can give a metal moments that are too large, or that the real one lacks, and can choose the wrong order."], "caution": "Some of these results are doubtful; see the notes after them.", "values": {"sites": {"Fe": {"Vzz_1e21_V_per_m2": -2.43, "asymmetry": 0.0}, "Pd1": {"Vzz_1e21_V_per_m2": 0.81, "asymmetry": 0.0, "isotope": "105Pd", "quadrupole_coupling_size_MHz": 12.9, "highest_NQR_line_MHz": 3.88}, "Pd2": {"Vzz_1e21_V_per_m2": 5.19, "asymmetry": 0.05, "isotope": "105Pd", "quadrupole_coupling_size_MHz": 82.9, "highest_NQR_line_MHz": 24.8}, "Au": {"Vzz_1e21_V_per_m2": 7.94, "asymmetry": 0.27, "Vzz_axis": "at right angles to c (towards a neighbouring Fe)", "isotope": "197Au", "quadrupole_coupling_size_MHz": 105, "highest_NQR_line_MHz": 53.1}}}, "structure": {"cell": {"a": 5.627, "c": 7.74}, "sites": [["Fe", "2a", 0, 0, 0], ["Pd", "2b", 0, 0, 0.5], ["Pd", "8f", 0.25, 0.25, 0.25], ["Au", "4c", 0, 0.5, 0]], "relaxed_in": "r²SCAN", "starting_structure": "a calculated one from the Alexandria database"}, "ground_state": {"method": "r²SCAN", "program": "our DFT code", "energy_above_hull_meV_per_atom": 48, "magnetic_order": "ferromagnetic"}, "notes_on_the_results": {"notes": ["By Löwdin's projections in our DFT code, Au's d orbitals hold 9.70 electrons, and dxy + dx²−y² − (dxz + dyz)/2 − dz² is +0.02, with z along the axis of Vzz. These counts move charge from anions to cations, so they compare only between sites with like neighbours, and to about 0.03 electron. A positive imbalance makes Vzz more positive, but uneven p orbitals, which aren't counted, often outweigh it.", "The gradient at Pd1 and Pd2 is what is left of large parts that cancel. In our repeats of gradients over 0.3 × 10²¹ V/m² that passed our other checks, our DFT code's and VASP's sizes differed by over a quarter at 3 of 36 sites of Pd.", "The gradient at Au is less sure than the known error says. Those of linear gold(I) were 11 to 38% too small, and those of square-planar gold(III) up to 1.9 mm/s off, most of all where the measured one is near zero.", "At Fe, Pd1 and Pd2, a coarser mesh of k-points may change the gradient by up to a quarter, or by 0.04 × 10²¹ V/m² where it is small."]}, "run_times": {"this_property": ["Our DFT code, r²SCAN single point with electric field gradients (8 atoms, 15×15×15 k-mesh, spin-polarised): 1.7 min on 16 vCPUs (Intel Xeon).", "Our DFT code, r²SCAN single point with electric field gradients on a coarser k-mesh as a check (8 atoms, 1,536 k-points, spin-polarised): 3.3 min on 4 vCPUs (Intel Xeon).", "Our DFT code, r²SCAN single point (8 atoms, 10×10×10 k-mesh, spin-polarised): 36 s on 16 vCPUs (AMD EPYC).", "Together these used 50 vCPU-minutes."]}}